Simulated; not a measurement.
{"material": "amorphous Zr₈₃Si₁₇ oxide", "nominal_atomic_percent": {"O": 66.67, "Si": 5.67, "Zr": 27.67}, "how_its_cells_were_made": "The learned potential PET-MAD-S 1.6 cooled 6 melts of about 101 atoms (starting temperature 3400 to 4200 K) at 76 to 91 K/ps, with its pressure corrected to DFT's, to 45% of their starting temperature, and then to 300 K in a few ps. VASP, in r²SCAN+rVV10 without spin, then relaxed each glass's atoms and volume at 0 K. Springs kept the hot anions from pairing. So fast a quench leaves more disorder than a real glass has, and the composition may really crystallise or unmix.", "cell": "Number 3 of 6. One cell's values scatter about the glass's.", "atoms_in_the_cell": {"O": 66, "Si": 5, "Zr": 28}, "structure": {"method": "A learned potential's quench, last relaxed in r²SCAN+rVV10 by our DFT code.", "cubic_cell_side_angstrom": 10.75, "positions_angstrom": {"O": [[8.18, 0.55, 10.55], [2.52, 6.49, 3.31], [3.65, 9.78, 9.31], [5.91, 0.21, 6.73], [7.6, 9.28, 1.54], [4.84, 5.58, 8.81], [8.68, 3.45, 6.93], [5.05, 9.7, 1.17], [8.58, 1.22, 2.7], [9.18, 5.85, 2.54], [0.68, 0.61, 9.66], [0.12, 0.92, 1.27], [5.68, 2.93, 7.67], [8.18, 3.45, 9.81], [1.58, 9.06, 4.92], [9.53, 3.12, 4.31], [7.31, 5.35, 7.91], [5.55, 5.69, 5.76], [5.0, 3.7, 0.09], [5.22, 1.71, 2.2], [0.91, 6.74, 1.36], [7.56, 1.87, 5.36], [1.48, 8.83, 7.76], [5.52, 0.92, 9.83], [1.21, 9.2, 0.41], [2.49, 6.36, 6.34], [10.69, 3.25, 8.99], [2.73, 0.36, 0.74], [0.25, 6.89, 4.45], [5.59, 3.05, 4.54], [0.75, 0.66, 6.97], [0.63, 6.23, 8.37], [0.68, 3.12, 6.27], [9.3, 0.94, 8.06], [2.93, 8.98, 2.46], [10.53, 0.72, 4.54], [3.33, 10.37, 6.91], [6.46, 6.65, 2.59], [4.15, 4.68, 2.81], [9.87, 8.77, 9.61], [6.54, 10.59, 4.04], [8.39, 8.28, 4.38], [2.98, 1.99, 6.51], [0.73, 4.25, 3.0], [1.84, 1.89, 3.92], [3.16, 1.96, 9.26], [9.58, 5.85, 10.11], [6.5, 8.47, 9.34], [3.02, 4.12, 4.98], [4.9, 7.93, 4.37], [2.39, 7.5, 9.74], [7.17, 7.9, 6.5], [3.8, 0.39, 4.18], [7.83, 5.13, 4.8], [2.81, 2.92, 1.67], [9.8, 8.59, 6.76], [9.77, 3.21, 1.16], [6.88, 5.6, 10.69], [10.38, 9.24, 2.57], [9.98, 5.73, 6.37], [7.08, 3.93, 2.02], [4.05, 6.84, 0.88], [2.43, 4.05, 7.71], [2.2, 4.88, 10.5], [4.15, 7.88, 7.59], [8.3, 10.35, 5.9]], "Si": [[3.11, 9.1, 7.93], [1.19, 0.07, 0.42], [6.91, 0.39, 5.53], [2.29, 3.45, 6.21], [8.44, 8.73, 5.94]], "Zr": [[4.68, 9.65, 3.24], [1.93, 0.24, 5.25], [3.74, 2.62, 3.51], [10.75, 2.23, 2.95], [1.43, 2.15, 8.3], [0.34, 7.31, 10.23], [6.29, 4.06, 9.34], [8.63, 4.9, 0.92], [3.72, 6.15, 4.81], [3.32, 8.73, 0.41], [2.8, 5.73, 8.86], [6.79, 3.9, 6.13], [6.81, 6.83, 4.45], [4.1, 1.89, 0.4], [8.67, 9.97, 2.96], [0.7, 7.23, 6.42], [5.98, 7.11, 8.04], [5.43, 5.5, 1.37], [9.49, 1.93, 10.31], [2.18, 5.07, 1.8], [4.58, 1.05, 7.98], [6.69, 9.98, 10.64], [9.55, 4.88, 8.2], [10.4, 10.03, 8.23], [1.15, 8.09, 3.05], [9.71, 1.81, 6.1], [9.9, 5.15, 4.23], [6.95, 2.35, 3.11]]}}, "density": {"method": "The volume that VASP's r²SCAN+rVV10 gave after the learned potential's quench.", "known_error": "It was 4% from the measured density (root mean square) in 45 oxide glasses and dense films.", "g_per_cm3": 5.01}, "thermal_conductivity": {"method": "Calculated by the harmonic theory of Allen and Feldman, in r²SCAN+rVV10 without spin, by our plane-wave PAW DFT code. That relaxed the cell's atoms again at its volume, to 0.003 eV/Å, and found its force constants by perturbation theory, at 500 eV and Γ. They were interpolated to 4×4×4 wavevectors, with the long-ranged forces of the Born charges. A mode's diffusivity sums its couplings to the others by the heat flux, and we gave that sum's delta function a Gaussian's standard deviation of 1.2 meV, which is four spacings of the lower half of the modes. The modes have Bose–Einstein statistics, and the structure is frozen at every temperature. Anharmonicity, the long free paths of sound waves, any electrons' heat and a film's interfaces are left out.", "known_error": "It usually reads low, and it failed its check on films. For about 55 bulk oxide glasses at room temperature, it gave a median 0.8 of the measured value, and 0.65 to 1.1 for eight in ten. About a quarter of those were measured as diffusivities, which we multiplied by our own heat capacities. For 19 oxide and nitride films the median was 0.8 too, but that range was 0.5 to 1.6, and it predicted the changes between one laboratory's films no better than assuming none. In–Zn and In–Ga–Zn oxides read 0.45 to 0.75, and no oxide of Hf or Zr could be checked. Other temperatures are nearly unchecked, and the cold values can be much lower still, as Si₃N₄'s was at 100 K.", "at_300_k_w_per_m_k": 0.999, "along_x_y_and_z_at_300_k_w_per_m_k": [0.959, 0.978, 1.06], "by_temperature_w_per_m_k": {"100 K": 0.501, "150 K": 0.7, "200 K": 0.838, "250 K": 0.933, "300 K": 0.999, "400 K": 1.08, "500 K": 1.13, "600 K": 1.15}}, "dielectric_response": {"method": "Perturbation theory in r²SCAN+rVV10 by our DFT code, on a shifted 2×2×2 mesh, with the ions' part from the harmonic modes at Γ. One soft mode can dominate that part in a cell.", "known_error": "These weren't themselves checked against measurements. In 356 oxide cells both constants were a median 2% above those of a method in VASP, whose static constant erred by about 25% against measured oxides. That one was 1.6 to 1.8 times too high for five of nine films with much La or Zr, and only 0.4 to 0.6 of the four highest measured constants, those of Nb₂O₅, SrTa₂O₆, LaLuO₃ and a bismuth borate.", "electronic_dielectric_constant": 4.33, "static_dielectric_constant": 22.2, "mean_born_charges_e": {"O": -2.46, "Si": 3.54, "Zr": 5.17}}, "run_times": ["r²SCAN+rVV10 relaxation, perturbation theory with a field and Allen–Feldman sums in our DFT code (99 atoms): 487 s on 16 vCPUs (AMD EPYC)."]}